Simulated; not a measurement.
{"formula": "CeZn5", "space_group": "P6/mmm", "property": "plasma frequency and Fermi velocity", "method": {"name": "r²SCAN", "program": "The DFT code and BoltzTraP2 26.3.1", "known_error": "In our tests on 28 metals, its plasma frequencies missed the measured ones by 13% in the median and were mostly too high, most of all in the magnets Fe and FeSn, at 1.7 and 2.6 times the measured."}, "notes": ["BoltzTraP2 interpolated the bands from 1143 irreducible k-points. The sums over the Fermi surface are at 300 K, without spin–orbit coupling. The plasma frequency is Drude's, unscreened. All electrons are taken to have one mean free path λ, which isn't calculated. Correlations that make electrons heavier are left out.", "These are the figures of the magnetic order that is given, and can change much with that order.", "Where Ce's 4f states lie at the Fermi level, their correlation can make the real velocity and plasma frequency far lower.", "The remaining notes are on the crystal's structure and ground state.", "r²SCAN leaves the 4f electron of trivalent Ce at the Fermi level, which can make an insulator a metal. A partly filled 4f shell has several states in r²SCAN, and a calculation can end in one that is up to 0.1 eV per atom above the lowest.", "r²SCAN can give a metal moments that are too large, or that the real one lacks, and can choose the wrong order."], "caution": "The crystal's structure or ground state is in some doubt; see the notes after the results.", "values": {"plasma_frequency_eV": 3.7, "rms_fermi_velocity_1e5_m_per_s": 4.91, "resistivity_times_mean_free_path_1e-16_ohm_m2": 19.2, "lowest_plasma_frequency_eV": 3.32, "highest_plasma_frequency_eV": 4.35, "resistivity_times_mean_free_path_along_best_axis_1e-16_ohm_m2": 14.0, "resistivity_times_mean_free_path_along_worst_axis_1e-16_ohm_m2": 23.6}, "structure": {"cell": {"a": 5.363, "c": 4.201}, "sites": [["Ce", "1a", 0, 0, 0], ["Zn", "2c", "1/3", "2/3", 0], ["Zn", "3g", 0.5, 0, 0.5]], "relaxed_in": "r²SCAN", "starting_structure": "a measured one from the Crystallography Open Database"}, "ground_state": {"method": "r²SCAN", "program": "dft", "energy_above_hull_meV_per_atom": 0, "magnetic_order": "antiferromagnetic", "kind_of_order_is_decided_in_this_method": false}, "notes_on_the_results": {"notes": ["The plasma frequency is 3.32 eV in the ab plane and 4.35 along c, with a root mean square of 3.70. On their own k-mesh, these sums have 0.38 states per eV and atom at the Fermi level.", "The resistivity times λ is 23.6 × 10⁻¹⁶ Ω m² in the ab plane and 14.0 along c, with a harmonic mean of 19.2.", "The remaining notes are on the crystal's structure and ground state.", "Learned potentials relaxed some other structures of this formula and put them higher, and DFT didn't calculate them, so one may still be lower.", "The magnetic order is undecided, since the states that were compared may fill their orbitals differently."]}, "run_times": {"this_property": ["r²SCAN single point with band energies, 13 runs (12 atoms, 432 k-points, spin-polarised): from 54 s (bands at 75 k-points) to 2.0 min (bands at 572 k-points) on 16 vCPUs (AMD EPYC), summing to 18 min.", "BoltzTraP2, band interpolation and Boltzmann transport, 4 runs (12 atoms, 18 bands): from 6 s (75 irreducible k-points) to 15 s (1,143 irreducible k-points) on 4 vCPUs (AMD EPYC), summing to 40 s.", "Together these used 4.9 vCPU-hours."]}}